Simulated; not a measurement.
{"property": "capture of carriers at a defect's level", "host": "silicon", "formula": "Si", "space_group": "Fd-3m", "defect": "Ge on a site of Si next to an interstitial F", "symbol": "Ge_Si–F_i", "level": "(0/-1)", "method": "Every value is calculated by DFT, and not measured, in our plane-wave PAW DFT code. Each is under its method's name: the screened hybrid HSE06; DD-r²SCAN, which is r²SCAN with a share of 1/ε∞ = 0.089 of unscreened exact exchange; the middle-range hybrid HISS; or plain r²SCAN, whose gap is too narrow. The cell has 216 sites, on r²SCAN's lattice, with a shifted 2×2×2 k-mesh and smooth cutoffs centred on 510 eV (HSE06 and HISS) and 570 eV (DD-r²SCAN and r²SCAN). Each charge's start came from a search of many sites, shapes and spins in r²SCAN and HSE06, on an earlier build. HSE06 relaxed those starts. To find two states that a downhill path joins, one charge's structure is then given the other charge and relaxed. Each method relaxed both states at those spins, and followed each along the line through the minima, with closed shells kept unpolarised. Lower electronic states were searched for at both minima's structures, and not at the other points. The points take a looser SCF tolerance than the default, which moved a test's energy by under 0.2 meV. Where the carrier leaves its orbital on the defect, the difference of the two curves is extended as a straight line. Levels have Kumagai and Oba's correction (Phys. Rev. B 89, 195205), and count from that method's own band edges. Cross-sections follow Alkauskas, Yan and Van de Walle (Phys. Rev. B 90, 075202), on each method's anharmonic curves. All take HSE06's electron–phonon coupling with the bands within 26 meV of the edge, uncorrected for the cell's charge, and a point charge's Sommerfeld factor at HSE06's harmonic mean mass. That analysis is by our own code. There is no spin–orbit coupling, dispersion term, vibrational entropy or narrowing of the gap by vibrations.", "lab_check": {"result": "This kind missed most of the marks that were set before it was compared with measurements. Only its levels passed. The figures are HSE06's, mostly for Si, Ge and GaN, and no gate oxide or silicon nitride was checked.", "levels": "Passed in HSE06 and DD-r²SCAN, and missed in the other two. 55 of 57 were found, and missed by 0.13 eV on average (10% of the gap), and by up to 0.67. DD-r²SCAN's missed by 0.13, HISS's by 0.18 and r²SCAN's by 0.28. Differences within a host missed by 0.14 eV, which is 90% of their mean size, though those over 0.2 eV had the right sign in 93% of pairs. The only three in oxides (Ga₂O₃ and ZnO) were all about 0.4 eV too shallow (34 to 71% of their depth). HSE06's gaps of GaN and AlN are 8% too narrow, and the other hybrids' 5 to 16% too wide. Oxides' gaps may be further off.", "relaxation_energies": "Missed. 20 were too large by 0.17 eV on average (53% of the measured mean), as an offset and not a factor, and the other hybrids' were larger still. In GaN about 0.07 eV of that comes from how the measured ones are defined. Changes within a host were good to 28%, and those over 0.1 eV had the right sign in 96% of pairs. Ten phonon energies were 37% too low, largely as they leave out the ions beyond the cell.", "light": "Missed. All 16 energies were too low, by 0.45 eV on average (17%; DD-r²SCAN's missed by 12% and HISS's by 11%) and by up to 1.3 in ZnO, though changes over 0.2 eV within a host all had the right sign. Ten widths in GaN were within 11% on average, but their order was unreliable.", "cross_sections": "Missed badly. 30 of 44 got a value. The 16 that release under three times their relaxation energy were off by a median factor of 10, and by up to 10⁵. The other 14 were off by a median factor of about 6,000, and by up to 10¹⁰ or more, nearly all too low, as were all 7 at attractive centres.", "barriers": "Missed. The cross-sections' own had a value for only 11, which missed by 0.02 eV on average, or as much as their size. Of the 16 classical barriers on the curves, 8 were under 0.1 eV, and the rest were 0.12 to 2.3 eV. So a high barrier or a small cross-section here doesn't show that the real capture is slow."}, "known_error": "A random sample, of 69 levels of 25 defects, was repeated in HSE06 in a cell about twice as large, at one k-point. In gaps over 2 eV the levels moved by 0.3% of the gap on average, the relaxation energies by 1.5% of their mean and the barriers by 5% of theirs. In narrower gaps those were 1.3%, 7% and 27%, the last mostly in a few cases. Cross-sections typically moved under twofold, but at worst by over 10⁵ (in Ge). By the later, fuller set of those repeats, about one in nine distances between the minima, and one in seven Huang–Rhys factors, moved by 10% or more. Searching 26 crossings in all coordinates changed their barriers by about 20% of their mean, and lowered 5 by over 0.1 eV. In a small cell, VASP's HSE06 repeated 172 sums of the two relaxation energies to 0.3% of their mean in the wider gaps, and to 0.5% in the narrower. In one more it ended in another electronic state, and was 55% higher. A barrier that rests on an extended curve is rough. Searching 61 defects again, with three times the random moves, found a lower state at 7 of their 183 stable charges (4%).", "definitions": "Q is the mass-weighted distance along the straight line from the higher charge's minimum (x = 0) to the lower's (x = 1). A charge's relaxation energy is its energy at the other's structure above its own minimum. Its phonon energy is from the cell's curvature along Q about that minimum, and its Huang–Rhys factor counts the phonons in its relaxation. A barrier on the curves is the least classical energy at which the two states meet, with the carrier at its band's edge. Tunnelling or a crossing off the line can make a real activation energy far lower, and a repulsive centre's field adds to it. Marcus's is (released − λ)²/4λ, for the mean relaxation energy λ, where the two are within twofold. A capture is inverted if it releases more than the final charge's relaxation energy. Light's energies are vertical ones, between the level and that band's edge. They're given where they lie in the gap and both charges keep the carrier on the defect, and don't show that it glows. A width is at half height, for a Gaussian. It takes one vibration along the line for all those in the cell, and so is narrower than they would give wherever soft and stiff ones both take part. A cross-section is for direct capture by many phonons alone, into one final structure, and is the coefficient over √(3kT/m), with the density-of-states mass. It leaves out capture through excited or hydrogen-like states, other vibrations, Auger capture and light, so a real one can be far larger. The carrier is taken to be in its band, though many oxides trap holes by themselves. A host's atom between the sites, with an empty site beside it, has sometimes just swung aside by about 1 Å, with its bonds whole. A small v is a vacancy.", "notes_with_values_in_HSE06_unless_they_name_another_method": ["Some of these results are doubtful; see the notes after them."], "band_gap_eV": {"HSE06": 1.14, "DD-r²SCAN": 1.15, "HISS": 1.42, "r²SCAN": 0.77}, "level_above_valence_band_eV": {"HSE06": 1.18, "DD-r²SCAN": 1.18, "HISS": 1.5, "r²SCAN": 0.9}, "distance_between_the_minima_u½Å": {"HSE06": 2.44, "DD-r²SCAN": 2.34, "HISS": 2.37, "r²SCAN": 2.42}, "longest_move_of_an_atom_Å": {"HSE06": 0.27, "DD-r²SCAN": 0.26, "HISS": 0.27, "r²SCAN": 0.25}, "states": [{"charge": 0, "net_spin_μB": 1, "structure_in_HSE06": "One Ge lies between the sites, with 1 F at 2.18 Å and 3 Si at 2.36 Å. One F lies between the sites, with 1 Si at 1.64 Å. A 4-fold site of Si is empty, 1.00 Å from the Ge and 1.18 Å from the F. Those two atoms are 2.18 Å apart.", "relaxation_energy_eV": {"HSE06": 0.18, "DD-r²SCAN": 0.17, "HISS": 0.19, "r²SCAN": 0.13}, "phonon_energy_meV": {"HSE06": 15, "DD-r²SCAN": 15, "HISS": 16, "r²SCAN": 11}, "Huang_Rhys_factor": {"HSE06": 12.0, "DD-r²SCAN": 11.0, "HISS": 12.0, "r²SCAN": 11.0}}, {"charge": -1, "net_spin_μB": 0, "structure_in_HSE06": "One Ge lies between the sites, with 6 Si at 2.37 to 2.99 Å and 1 F at 2.42 Å. One F lies between the sites, with 1 Si at 1.61 Å. A 4-fold site of Si is empty, 1.28 Å from the Ge and 1.14 Å from the F. Those two atoms are 2.42 Å apart.", "relaxation_is_a_rough_one_from_an_extended_curve_in": "r²SCAN", "relaxation_energy_eV": {"HSE06": 0.11, "DD-r²SCAN": 0.1, "HISS": 0.11, "r²SCAN": 0.06}, "phonon_energy_meV": {"HSE06": 15, "DD-r²SCAN": 15, "HISS": 16, "r²SCAN": 12}, "Huang_Rhys_factor": {"HSE06": 7.4, "DD-r²SCAN": 6.7, "HISS": 7.2, "r²SCAN": 5.5}}], "electron_capture": {"reaction": "Ge_Si–F_i(0) + e⁻ → Ge_Si–F_i(-1)", "centre": "neutral", "energy_released_eV": {"HSE06": -0.04, "DD-r²SCAN": -0.03, "HISS": -0.08, "r²SCAN": -0.12}, "barrier_on_the_curves_eV": {"HSE06": 0.07, "DD-r²SCAN": 0.05, "HISS": 0.09, "r²SCAN": 0.12}, "Marcus's_barrier_eV": {"HSE06": 0.06, "DD-r²SCAN": 0.05, "HISS": 0.09, "r²SCAN": 0.13}, "absorbed_light_that_frees_the_carrier_eV": {"HSE06": 0.14, "DD-r²SCAN": 0.14, "HISS": 0.12}, "direct_multiphonon_cross_section_at_300_K_cm²": {"HSE06": 1e-15, "DD-r²SCAN": 2.2e-15, "HISS": 1.8e-16}, "its_range_among_the_hybrids_in_decades": 1.1, "in_HSE06": {"coupling_eV_per_u½Å": 0.039, "coupling_taken_at": "Ge_Si–F_i(-1)", "Sommerfeld_factor_at_300_K": 1.0, "coefficient_at_300_K_cm³_per_s": 2.1e-08, "cross_section_cm²": {"150 K": 1.9e-16, "450 K": 1.5e-15}, "its_activation_energy_near_300_K_eV": 0.04}}, "hole_capture": {"reaction": "Ge_Si–F_i(-1) + h⁺ → Ge_Si–F_i(0)", "centre": "attractive", "energy_released_eV": {"HSE06": 1.18, "DD-r²SCAN": 1.18, "HISS": 1.5, "r²SCAN": 0.9}, "barrier_rests_on_an_extended_curve_in": "HSE06, DD-r²SCAN, HISS and r²SCAN", "barrier_on_the_curves_eV": {"HSE06": 1.78, "DD-r²SCAN": 1.7, "HISS": "over 2.5", "r²SCAN": "1.1 to 1.7, by where the extension begins"}, "Marcus's_barrier_eV": {"HSE06": 1.85, "DD-r²SCAN": 2.01, "HISS": "over 2.5", "r²SCAN": 1.68}, "emitted_light_eV": {"HSE06": 1.0, "DD-r²SCAN": 1.0, "HISS": 1.31, "r²SCAN": 0.77}, "its_width_at_0_K_eV": {"HSE06": 0.13, "DD-r²SCAN": 0.13, "HISS": 0.15, "r²SCAN": 0.11}, "doubts_on_the_cross_section": "In HSE06 the capture releases over three times its relaxation energy, where one vibration gives far too little, and other routes usually take over. An attractive centre often captures much faster through its hydrogen-like states.", "direct_multiphonon_cross_section_at_300_K_cm²": {"HSE06": "under 1e-24", "DD-r²SCAN": "under 1e-24", "HISS": "under 1e-24"}, "in_HSE06": {"coupling_eV_per_u½Å": 0.0015, "coupling_taken_at": "Ge_Si–F_i(0)", "Sommerfeld_factor_at_300_K": 6.9}}, "agreement_between_methods": {"the_level_lies": {"outside the gap": "HSE06, DD-r²SCAN, HISS and r²SCAN"}, "the_lower_barrier_on_the_curves_is": {"the electron's": "HSE06, DD-r²SCAN and HISS"}, "the_electron's_capture_is": {"not inverted": "HSE06, DD-r²SCAN, HISS and r²SCAN"}, "the_hole's_capture_is": {"inverted": "HSE06, DD-r²SCAN, HISS and r²SCAN"}, "range_of_λ_among_the_hybrids_as_percent_of_its_mean": 13}, "atoms_in_HSE06": {"orbital_that_takes_the_carrier": "By Löwdin's projections at x = 0.5 and one k-point, which can make like atoms differ, it has 32% on Ge1 (mostly p), and 13% on the half of the atoms that is furthest from the defect.", "bonds_and_near_distances_that_change_most_Å_from_0_to_-1": ["Ge1–F1 2.180 → 2.425", "Si1–F1 1.637 → 1.614", "Si2–Ge1 2.360 → 2.374", "Si4–Ge1 2.360 → 2.374", "Si3–Ge1 2.360 → 2.374", "Si3–Si5 2.346 → 2.336"], "columns": "atom | place at x = 0, in Å from the defect's middle | move to x = 1, in Å | moments at x = 0 and 1, in μB", "nearest_atoms": ["F1 | -0.65 0.65 0.65 | 0.01 -0.02 -0.02 | 0.02 0.00", "Ge1 | 0.61 -0.61 -0.61 | 0.16 -0.16 -0.16 | 0.26 0.00", "Si1 | -1.59 1.59 1.59 | 0.03 -0.03 -0.03 | 0.01 0.00", "Si2 | -1.37 -1.52 -1.52 | 0.00 0.02 0.02 | 0.05 0.00", "Si3 | 1.51 1.37 -1.52 | -0.02 0.00 0.02 | 0.05 0.00", "Si4 | 1.52 -1.52 1.37 | -0.02 0.02 0.00 | 0.05 0.00", "Si5 | 2.76 2.69 -0.03 | -0.01 0.00 -0.01 | 0.02 0.00"]}, "curves_in_HSE06": {"columns": "x | Q in u½Å | the cell's energy in eV above its own minimum, of Ge_Si–F_i(0) | of Ge_Si–F_i(-1). Brackets mark a point that the curve leaves out, as one charge's electrons are changing their state there or before it, and a dash one that wasn't obtained.", "points": ["-2.72 | -6.62 | 2.683 | –", "-2.34 | -5.70 | 1.487 | –", "-2.00 | -4.86 | 0.835 | (1.032)", "-0.90 | -2.20 | 0.115 | (0.287)", "0.00 | 0.00 | 0.000 | 0.112", "0.25 | 0.61 | 0.011 | 0.070", "0.50 | 1.22 | 0.043 | 0.034", "0.75 | 1.83 | 0.099 | 0.009", "1.00 | 2.44 | 0.180 | 0.000", "1.99 | 4.85 | 0.754 | 0.197", "2.68 | 6.54 | (1.405) | 0.627", "3.44 | 8.38 | (2.326) | 1.400", "4.27 | 10.40 | – | 2.570"]}, "host_crystal": {"primitive_cell_Å": ["0.0000 2.7221 -2.7221", "-2.7221 -2.7221 0.0000", "0.0000 2.7221 2.7221"], "supercell_matrix": [[-3, -6, -3], [-3, 0, 3], [-3, 0, -3]], "nearest_image_Å": 16.3, "means_over_directions_in_HSE06": {"optical_permittivity": 11.22, "static_permittivity": 11.2}, "masses_of_one_band_and_valley_in_HSE06": {"electron": {"density_of_states": 0.32, "harmonic_mean": 0.26}, "hole": {"density_of_states": 0.57, "harmonic_mean": 0.22}}}, "notes_on_the_results": {"notes_with_values_in_HSE06_unless_they_name_another_method": ["Ge_Si–F_i(0) is never the lowest charge (a negative U), by at least 0.40 eV: +1 and -1 are equal at 0.77 eV from the valence band's edge.", "This Ge_Si–F_i(-1) lies 0.81 eV above the lowest that was found at that charge, and so is metastable. The level between the two charges' lowest states is at 0.38 eV from the valence band's edge.", "In Ge_Si–F_i(-1), Ge has left its site.", "In the search for starts this pair at 0 lay above its separated parts at every Fermi level, so there it isn't bound, and would last only while they can't move.", "In HSE06, DD-r²SCAN, HISS and r²SCAN the level lies outside the gap, so one of the two charges would give up its carrier to a band.", "In r²SCAN the range of the hole's barrier includes an extension from a point at which two orbitals seem to mix, which tends to be too high."]}, "run_times": ["HSE06 relaxation and search for lower electronic states in our DFT code, 4 runs (217 atoms): 43 to 72 s each on one H100.", "HSE06 in our DFT code: both charges' relaxations, the points of both curves, and the searches for lower electronic states (217 atoms): 680 s on one H100.", "HSE06 relaxation of the perfect supercell, and band edges in the primitive cell, in our DFT code (216 atoms): 22 s on one H200.", "HSE06 electron–phonon couplings with the band edges in our DFT code (217 atoms): 667 s on one H100.", "DD-r²SCAN in our DFT code: both charges' relaxations, the points of both curves, and the searches for lower electronic states (217 atoms): 1,137 s on one H100.", "DD-r²SCAN relaxation of the perfect supercell, and band edges in the primitive cell, in our DFT code (216 atoms): 26 s on one H200.", "HISS in our DFT code: both charges' relaxations, the points of both curves, and the searches for lower electronic states (217 atoms): 628 s on one H100.", "HISS relaxation of the perfect supercell, and band edges in the primitive cell, in our DFT code (216 atoms): 36 s on one H200.", "r²SCAN in our DFT code: both charges' relaxations, the points of both curves, and the searches for lower electronic states (217 atoms): 5,487 s on 32 vCPUs (AMD EPYC 9755).", "r²SCAN relaxation of the perfect supercell, and band edges in the primitive cell, in our DFT code (216 atoms): 57 s on 32 vCPUs (AMD EPYC)."]}